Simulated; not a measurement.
{"formula": "CaFe2O4", "space_group": "Pmmn", "property": "refractive index and optical absorption", "method": {"name": "r²SCAN+U by independent particles, moved to HSE06's gap, without excitons, local fields, phonons or spin–orbit coupling", "program": "dft", "known_error": "We have no test on magnets, and in our tests on 54 other crystals with direct gaps over 1.2 eV, it missed the refractive index measured below the gap by 3% on average."}, "notes": ["In a magnet one shift for all transitions is crude, and those within an ion's own shell, which colour many such crystals, are missing.", "The onsets share the error of HSE06's gap. In our tests on 44 magnetic insulators of 3d metals, HSE06 missed the measured gap, mostly an edge of absorption, by 0.7 eV on average, and was usually too wide.", "Coordinates of k are in the reciprocal axes of the conventional cell.", "The remaining notes are on the crystal's structure and ground state.", "In our tests on oxides, the gap in r²SCAN with a U missed measured ones by 0.5 eV on average, and was about as often too wide as too narrow.", "r²SCAN+U can choose the wrong magnetic order, or give one to a crystal that really has none."], "caution": "The crystal's structure or ground state is in some doubt; see the notes after the results.", "structure": {"origin_choice": 2, "cell": {"a": 5.954, "b": 11.119, "c": 5.171}, "sites": [["Ca", "2a", 0.25, 0.25, 0.1423], ["Ca", "2b", 0.25, 0.75, 0.4688], ["Fe", "4c", 0, 0, 0], ["Fe", "4e", 0.25, 0.016, 0.5032], ["O", "4e", 0.25, 0.0984, 0.8409], ["O", "4e", 0.25, 0.5899, 0.1822], ["O", "8g", 0.0025, 0.6044, 0.6661]], "relaxed_in": "r²SCAN+U (U = 2.5 eV on Fe)", "starting_structure": "a calculated one from the Alexandria database"}, "values": {"refractive_index_at_long_wavelengths": 2.03, "electronic_permittivity": 4.12, "refractive_index_at_589_nm": 2.11, "refractive_index_at_589_nm_by_polarisation": {"along a": 2.15, "along b": 2.01, "along c": 2.16}, "birefringence_at_long_wavelengths": 0.121, "birefringence_at_589_nm": 0.152, "abbe_number": null, "onset_of_direct_absorption_at_1_per_μm_eV": 3.74, "onset_above_band_gap_eV": 1.25, "onset_of_direct_absorption_at_10_per_μm_eV": 3.93, "direct_absorption_at_589_nm_per_μm": 0, "efficiency_of_an_ideal_solar_cell_0.5_μm_thick_by_direct_absorption_percent": 1.1}, "ground_state": {"method": "r²SCAN+U", "program": "dft", "energy_above_hull_meV_per_atom": 46, "magnetic_order": "antiferromagnetic"}, "notes_on_the_results": {"notes": ["Every transition is moved up by 0.95 eV, which makes the least direct gap 2.50 eV, as in HSE06. That is also its band gap, to within 0.02 eV.", "The transition across r²SCAN+U's least direct gap, at the zone-boundary point k = (0, 0.5, 0), is forbidden or nearly so: its Kane energy 2|p|²/m is under 0.01 eV. The first transition at that point whose mean Kane energy is 1 eV or more lies 1.37 eV higher.", "Direct absorption that is under 1 per μm, but can still matter in a thick piece, begins at the least direct gap of 2.50 eV.", "Some polarisation reaches 1 per μm at 3.49 eV, and at 3.80 eV all of them do, a spread of 0.31 eV. By axis, it is first reached at 3.80 eV along a, 3.49 eV along b and 3.77 eV along c.", "Up to 9 eV, the mean ε₂, smoothed by 0.1 eV, has peaks of 3.5 at 4.6 eV, 5.5 at 6.1 eV and 2.8 at 8.7 eV.", "The mean index rises by 0.0619 from 656 to 486 nm, for an Abbe number of 17.9, which doesn't count, since the crystal absorbs at or near those wavelengths.", "Sunlight (AM1.5G) offers 6.3 mA/cm² above the band gap of 2.49 eV, of which a film 500 nm thick on a mirror, with no reflection at its front, absorbs 0.6. With only the radiative loss of a perfect absorber with that gap, a film's efficiency would be 1.1%.", "The remaining notes are on the crystal's structure and ground state.", "The crystal lies 46 meV per atom above another structure of this formula, one from the Materials Project in space group Pnma."]}, "run_times": {"this_property": ["HSE06 single point with band energies (28 atoms, 24 k-points, bands at 2 k-points, spin-polarised): 79 s on 16 vCPUs (AMD EPYC).", "r²SCAN+U single point with independent-particle optics (28 atoms, 120 k-points, 60-point k-mesh for the optics, 269 bands, k·p interpolation between the k-points, spin-polarised): 2.0 min on 16 vCPUs (AMD EPYC).", "r²SCAN+U single point with independent-particle optics (28 atoms, 120 k-points, 1 k-point for the optics, 99 empty bands, spin-polarised): 75 s on 16 vCPUs (AMD EPYC).", "Together these used 73 vCPU-minutes."]}}